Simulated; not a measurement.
{"formula": "TiPd2Zn3", "space_group": "P4mm", "property": "altermagnetism and spin splitting", "method": {"name": "r²SCAN", "program": "dft", "known_error": "Its classing of a given order agreed with a second analysis for all 137 antiferromagnets in our tests, so it is as sure as the calculated order and structure."}, "notes": ["The remaining notes are on the crystal's structure and ground state.", "r²SCAN can give a metal moments that are too large, or that the real one lacks, and can choose the wrong order."], "caution": "The crystal's structure or ground state is in some doubt; see the notes after the results.", "structure": {"cell": {"a": 3.18, "c": 8.608}, "sites": [["Ti", "1a", 0, 0, 0], ["Pd", "1a", 0, 0, 0.3402], ["Pd", "1b", 0.5, 0.5, 0.8338], ["Zn", "1a", 0, 0, 0.6645], ["Zn", "1b", 0.5, 0.5, 0.1801], ["Zn", "1b", 0.5, 0.5, 0.5008]], "relaxed_in": "r²SCAN", "starting_structure": "a calculated one from the Open Quantum Materials Database"}, "values": {"is_altermagnet": false, "largest_spin_moment_within_a_sphere_μB": 0.5}, "ground_state": {"method": "r²SCAN", "program": "dft", "energy_above_hull_meV_per_atom": 73, "magnetic_order": "antiferromagnetic", "kind_of_order_is_decided_in_this_method": false}, "notes_on_the_results": {"notes": ["In the calculated order, spins are parallel out to 7.11 Å, and opposed in all of the Ti–Ti pairs at 8.61 Å and in none at 9.00 Å. The real crystal's pattern can be another.", "It isn't an altermagnet, since a translation takes one spin's atoms to the other's, which makes the two spins' bands the same at every k-point. None of the orders that were searched is one.", "The remaining notes are on the crystal's structure and ground state.", "The magnetic order is undecided, since the lowest states are too close to rank with confidence."]}}